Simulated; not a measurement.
{"formula": "Cs3Na2Br5", "space_group": "Immm", "property": "spin–orbit splittings at the band edges", "method": {"name": "r²SCAN with spin–orbit coupling", "program": "dft", "known_error": "In our tests on 11 semiconductors with no atom heavier than tellurium, r²SCAN's split-off energies were typically 5% under the measured ones (in Carrier and Wei, arXiv:cond-mat/0403409), while its gaps are usually too narrow, and its spin splittings have had only one test against measurement (Sakano et al., arXiv:1205.3005)."}, "notes": ["The bands, and so the gap, were made self-consistent with spin–orbit coupling, with no atom moved.", "The crystal has an inversion, which with time reversal keeps every level twofold, so no band's spins are split.", "The remaining notes are on the crystal's structure and ground state.", "The gap of a halide in r²SCAN+rVV10 is typically 25 to 35% too narrow, by our tests."], "caution": "Some of these results are doubtful; see the notes after them.", "structure": {"cell": {"a": 4.402, "b": 5.913, "c": 27.177}, "sites": [["Cs", "2a", 0, 0, 0], ["Cs", "4j", 0.5, 0, 0.3888], ["Na", "4j", 0.5, 0, 0.2146], ["Br", "2c", 0.5, 0.5, 0], ["Br", "4i", 0, 0, 0.2816], ["Br", "4j", 0.5, 0, 0.1101]], "relaxed_in": "r²SCAN+rVV10", "starting_structure": "a calculated one, made by putting other elements into a structure from the Materials Project or the Crystallography Open Database and relaxing it with the learned potential PET-OMat"}, "values": {"r²SCAN_gap_without_the_coupling_eV": 4.88, "r²SCAN_gap_with_the_coupling_eV": 4.75, "valence_top_at": "Γ", "conduction_bottom_at": "Γ", "valence_spin_splitting_meV": 0, "valence_spin_splitting_coefficient_α_eV_Å": 0, "conduction_spin_splitting_meV": 0, "conduction_spin_splitting_coefficient_α_eV_Å": 0}, "ground_state": {"method": "r²SCAN+rVV10", "program": "dft", "energy_above_hull_meV_per_atom": 23, "magnetic_order": "none"}, "notes_on_the_results": {"notes": ["Without the coupling, the valence edge at Γ has three levels within 122 meV. With it, the second pair of levels there lies 114 meV lower than the first, and the third 193 meV lower. The closest fit to one threefold level has a split-off energy of 106 meV. That doesn't count as a value, since without the coupling another level lies only 50 meV beyond them, and may be among those pairs.", "Without the coupling, the conduction edge isn't a threefold level that lies clear of the other bands, so it gets no split-off energy."]}, "run_times": {"this_property": ["r²SCAN single point, 2 runs (10 atoms): 7 s (25 k-points) and 18 s (144 k-points) on 4 vCPUs (Intel Xeon).", "r²SCAN single point with band energies, 2 runs (10 atoms, 25 k-points): 6 s (bands at 4 k-points) and 29 s (bands at 50 k-points) on 4 vCPUs (Intel Xeon).", "r²SCAN+SOC single point with band energies (10 atoms, 25 k-points, with a search for the band edges over many further k-points): 12 s on 16 vCPUs (Intel Xeon).", "Together these used 7.2 vCPU-minutes."]}}